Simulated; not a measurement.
{"series": "Permittivity and gap: a (hkl) superlattice of rock-salt MgO and BeO, with 5 and 1 planes of cations in turn, stress-free", "what_changes": "the layers' plane", "about": "These values are gathered from the members' own records, and the series may have further members that aren't given here. A pair of members is compared in the methods that have both. The methods disagree on it if two put it in opposite orders, each by more than any stated margin, and it's otherwise too close to tell if one is within that margin. Signs are counted likewise. A percentage is null where the mean size is within the margin. Agreement between methods doesn't show that they're right.", "quantities": [{"quantity": "1000 over the static permittivity normal to the layers", "methods_and_checks": ["DFT in VASP at 0 K, in small ordered cells, from structures that the learned potential PET-MAD proposed. Each functional has its own relaxations. Of the checks against measurements that bear on such cells, r²SCAN+rVV10 passed 2 and missed none, as the members' records say. None was of a superlattice. Measured films of about Mg₁₃Be₃O₁₆ have a permittivity of 18 (Lee and others), nearly twice MgO's, which this method misses: r²SCAN+rVV10 gives about 9.6, against MgO's 9.5."], "members": [{"member": "(001)", "note": "By formal charges, its ions' shifts give a polarisation in µC/cm² of 18.2 in r²SCAN+rVV10, 17.8 in PBEsol and 17.7 in the LDA. Its own record lists a doubt.", "r²SCAN+rVV10": 87.1, "PBEsol": 66.2, "LDA": 55.2}, {"member": "(110)", "note": "By formal charges, its ions' shifts give a polarisation in µC/cm² of 35.2 in r²SCAN+rVV10, 34.7 in PBEsol and 34.6 in the LDA.", "r²SCAN+rVV10": 115.2, "PBEsol": 109.0, "LDA": 115.4}, {"member": "(111)", "r²SCAN+rVV10": 114.2, "PBEsol": 107.8, "LDA": 114.7}], "agreement": {"margin": 0.8, "all methods": {"on_each_member's_sign": {"agree": 3, "disagree": 0}, "on_each_pair's_order": {"agree": 2, "disagree": 0, "too_close_to_tell": 1}}, "PBEsol against r²SCAN+rVV10": {"on_each_member's_sign": {"agree": 3, "disagree": 0}, "on_each_pair's_order": {"agree": 3, "disagree": 0}, "mean_difference": -11.2, "mean_absolute_difference_as_percent_of_the_mean_size": 10.6, "mean_absolute_difference_in_changes_between_members_as_percent_of_their_mean_size": 52.3}, "LDA against r²SCAN+rVV10": {"on_each_member's_sign": {"agree": 3, "disagree": 0}, "on_each_pair's_order": {"agree": 2, "disagree": 0, "too_close_to_tell": 1}, "mean_difference": -10.4, "mean_absolute_difference_as_percent_of_the_mean_size": 10.3, "mean_absolute_difference_in_changes_between_members_as_percent_of_their_mean_size": 115.3}}}, {"quantity": "1000 over the mean static permittivity", "methods_and_checks": ["DFT in VASP at 0 K, in small ordered cells, from structures that the learned potential PET-MAD proposed. Each functional has its own relaxations. Of the checks against measurements that bear on such cells, r²SCAN+rVV10 passed 2 and missed none, as the members' records say. None was of a superlattice. Measured films of about Mg₁₃Be₃O₁₆ have a permittivity of 18 (Lee and others), nearly twice MgO's, which this method misses: r²SCAN+rVV10 gives about 9.6, against MgO's 9.5."], "members": [{"member": "(001)", "note": "By formal charges, its ions' shifts give a polarisation in µC/cm² of 18.2 in r²SCAN+rVV10, 17.8 in PBEsol and 17.7 in the LDA. Its own record lists a doubt.", "r²SCAN+rVV10": 99.7, "PBEsol": 84.6, "LDA": 80.1}, {"member": "(110)", "note": "By formal charges, its ions' shifts give a polarisation in µC/cm² of 35.2 in r²SCAN+rVV10, 34.7 in PBEsol and 34.6 in the LDA.", "r²SCAN+rVV10": 107.9, "PBEsol": 101.6, "LDA": 107.7}, {"member": "(111)", "r²SCAN+rVV10": 103.3, "PBEsol": 98.4, "LDA": 105.8}], "agreement": {"margin": 0.8, "all methods": {"on_each_member's_sign": {"agree": 3, "disagree": 0}, "on_each_pair's_order": {"agree": 3, "disagree": 0}}, "PBEsol against r²SCAN+rVV10": {"on_each_member's_sign": {"agree": 3, "disagree": 0}, "on_each_pair's_order": {"agree": 3, "disagree": 0}, "mean_difference": -8.77, "mean_absolute_difference_as_percent_of_the_mean_size": 8.5, "mean_absolute_difference_in_changes_between_members_as_percent_of_their_mean_size": 124.4}, "LDA against r²SCAN+rVV10": {"on_each_member's_sign": {"agree": 3, "disagree": 0}, "on_each_pair's_order": {"agree": 3, "disagree": 0}, "mean_difference": -5.77, "mean_absolute_difference_as_percent_of_the_mean_size": 7.2, "mean_absolute_difference_in_changes_between_members_as_percent_of_their_mean_size": 269.5}}}, {"quantity": "the permittivity between fields of ±1 MV/cm normal to the layers", "methods_and_checks": ["DFT in VASP at 0 K, in small ordered cells, from structures that the learned potential PET-MAD proposed. Each functional has its own relaxations. For such cells it has no check against measurements."], "members": [{"member": "(001)", "note": "Its own record lists a doubt.", "r²SCAN+rVV10": 11.5, "PBEsol": 15.1, "LDA": 18.1}, {"member": "(110)", "r²SCAN+rVV10": 8.69, "PBEsol": 9.18, "LDA": 8.67}, {"member": "(111)", "r²SCAN+rVV10": 8.76, "PBEsol": 9.28, "LDA": 8.73}], "agreement": {"margin": 0.3, "all methods": {"on_each_member's_sign": {"agree": 3, "disagree": 0}, "on_each_pair's_order": {"agree": 2, "disagree": 0, "too_close_to_tell": 1}}, "PBEsol against r²SCAN+rVV10": {"on_each_member's_sign": {"agree": 3, "disagree": 0}, "on_each_pair's_order": {"agree": 2, "disagree": 0, "too_close_to_tell": 1}, "mean_difference": 1.54, "mean_absolute_difference_as_percent_of_the_mean_size": 15.9, "mean_absolute_difference_in_changes_between_members_as_percent_of_their_mean_size": 110.7}, "LDA against r²SCAN+rVV10": {"on_each_member's_sign": {"agree": 3, "disagree": 0}, "on_each_pair's_order": {"agree": 2, "disagree": 0, "too_close_to_tell": 1}, "mean_difference": 2.18, "mean_absolute_difference_as_percent_of_the_mean_size": 23.0, "mean_absolute_difference_in_changes_between_members_as_percent_of_their_mean_size": 235.9}}}, {"quantity": "the gap, in eV", "methods_and_checks": ["DFT in VASP at 0 K, in small ordered cells, from structures that the learned potential PET-MAD proposed. Each functional has its own relaxations, but for the hybrids and any G₀W₀, which are on the r²SCAN+rVV10 structures. Of the checks against measurements that bear on such cells, HSE06 passed 1 and missed none, as the members' records say. None was of a superlattice."], "members": [{"member": "(001)", "note": "Its own record lists a doubt.", "r²SCAN+rVV10": 5.47, "PBEsol": 4.49, "LDA": 4.93, "HSE06": 6.41, "dielectric-dependent hybrid": 7.82}, {"member": "(110)", "r²SCAN+rVV10": 5.67, "PBEsol": 4.61, "LDA": 4.96, "HSE06": 6.62, "dielectric-dependent hybrid": 8.06}, {"member": "(111)", "r²SCAN+rVV10": 5.84, "PBEsol": 4.77, "LDA": 5.16, "HSE06": 6.78, "dielectric-dependent hybrid": 8.23}], "agreement": {"margin": 0.02, "all methods": {"on_each_member's_sign": {"agree": 3, "disagree": 0}, "on_each_pair's_order": {"agree": 3, "disagree": 0}}, "PBEsol against r²SCAN+rVV10": {"on_each_member's_sign": {"agree": 3, "disagree": 0}, "on_each_pair's_order": {"agree": 3, "disagree": 0}, "mean_difference": -1.04, "mean_absolute_difference_as_percent_of_the_mean_size": 18.3, "mean_absolute_difference_in_changes_between_members_as_percent_of_their_mean_size": 24.3}, "LDA against r²SCAN+rVV10": {"on_each_member's_sign": {"agree": 3, "disagree": 0}, "on_each_pair's_order": {"agree": 3, "disagree": 0}, "mean_difference": -0.643, "mean_absolute_difference_as_percent_of_the_mean_size": 11.4, "mean_absolute_difference_in_changes_between_members_as_percent_of_their_mean_size": 45.9}, "HSE06 against r²SCAN+rVV10": {"on_each_member's_sign": {"agree": 3, "disagree": 0}, "on_each_pair's_order": {"agree": 3, "disagree": 0}, "mean_difference": 0.943, "mean_absolute_difference_as_percent_of_the_mean_size": 16.7, "mean_absolute_difference_in_changes_between_members_as_percent_of_their_mean_size": 2.7}, "dielectric-dependent hybrid against r²SCAN+rVV10": {"on_each_member's_sign": {"agree": 3, "disagree": 0}, "on_each_pair's_order": {"agree": 3, "disagree": 0}, "mean_difference": 2.38, "mean_absolute_difference_as_percent_of_the_mean_size": 42.0, "mean_absolute_difference_in_changes_between_members_as_percent_of_their_mean_size": 10.8}}}]}